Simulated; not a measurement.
{"series": "Wet etching of Si(GeH₃)(OH)₂–GeH₃, with 4 further water molecules", "what_changes": "the etchant", "about": "These values are gathered from the members' own records, and the series may have further members that aren't given here. A pair of members is compared in the methods that have both. The methods disagree on it if two put it in opposite orders, each by more than any stated margin, and it's otherwise too close to tell if one is within that margin. Signs are counted likewise. A percentage is null where the mean size is within the margin. Agreement between methods doesn't show that they're right.", "quantities": [{"quantity": "the free-energy barrier at 25 °C, in kJ/mol, as the largest rise from the separate reactants, their complex or an intermediate", "methods_and_checks": ["Each cluster is a free molecule, whose name gives the bond that breaks after a dash, or as atoms 1 and 2 of its SMILES, and one step's rate isn't a film's etch rate. The functionals' values are def2-TZVPD single points by PySCF 2.15.1, in SMD water unless another continuum is named, on B3LYP-D4's structures, which a learned potential proposed, and with B3LYP-D4's vibrations. Any CCSD(T) is Psi4 1.11's DLPNO, with MP2's correction to the basis limit and ωB97M-V's solvation. The separate reactants are the cluster alone, and the etchant with its waters, each at 1 mol/L but for water, which is pure. Every method's barrier is along the path whose top is the lowest found by ωB97M-V, though it may start from a minimum beside that path, and every method's highest free energy is on that same path, which needn't be the lowest by the other methods. These calculations missed their check against measurements. ωB97M-V's barriers are 13 kJ/mol (17%) off on average for molecules in water, and order 49 of 53 clearly different pairs rightly, but its differences are about as far off as the measured ones are large. Against films' etch rates it's 27 kJ/mol (30%) off for Si, Ge and their compounds, and 44 (54%) too low for metals' oxides. It orders only 24 of 35 clear pairs of films rightly, and wrongly makes nitride faster than silica in dilute HF, and Ge slower than Si in H₂O₂.", {"for": ["OH⁻"], "about": "Water's own path also runs in such a bath, so a barrier above water's doesn't mean that this etchant slows the step."}, {"for": ["H₂O₂, as an oxidant", "HO₂⁻, as an oxidant"], "about": "In our oxidations by peroxides, ωB97M-V is on average 14 kJ/mol (about 12% of the barrier) above CCSD(T) at 100 highest saddles whose O–O is over 1.7 Å, by up to 49, but on average level with it at 292 shorter ones. So a barrier with a long O–O is probably too high, and its choice between two mechanisms with unlike O–O lengths is unreliable."}, {"for": ["H₂O₂, as an oxidant", "HO₂⁻, as an oxidant"], "about": "The products' complex is the lowest oxidised form that was found, which may lie further steps beyond the last saddle."}], "members": [{"member": "water", "note": "Associative.", "ωB97M-V": 69.4, "PBE0-D3(BJ)": 67.1, "r²SCAN-D4": 57.3, "LC-ωPBE-D3(BJ)": 85.5, "ωB97M-V in C-PCM": 74.6}, {"member": "OH⁻", "note": "Associative.", "ωB97M-V": 56.5, "PBE0-D3(BJ)": 62.1, "r²SCAN-D4": 57.3, "LC-ωPBE-D3(BJ)": 61.2, "ωB97M-V in C-PCM": 50.1}, {"member": "HF", "note": "Associative.", "ωB97M-V": 52.8, "PBE0-D3(BJ)": 54.7, "r²SCAN-D4": 44.7, "LC-ωPBE-D3(BJ)": 69.1, "ωB97M-V in C-PCM": 62.4}, {"member": "F⁻", "note": "Associative.", "ωB97M-V": 47.3, "PBE0-D3(BJ)": 51.8, "r²SCAN-D4": 41.7, "LC-ωPBE-D3(BJ)": 66.8, "ωB97M-V in C-PCM": 36.2}, {"member": "HF₂⁻", "note": "Associative.", "ωB97M-V": 51.2, "PBE0-D3(BJ)": 53.0, "r²SCAN-D4": 40.9, "LC-ωPBE-D3(BJ)": 63.0, "ωB97M-V in C-PCM": 41.8}, {"member": "H₂O₂, as an oxidant", "note": "Oxidation in several steps.", "ωB97M-V": 84.4, "PBE0-D3(BJ)": 64.8, "r²SCAN-D4": 52.3, "LC-ωPBE-D3(BJ)": 99.9, "ωB97M-V in C-PCM": 83.3}, {"member": "HO₂⁻, as an oxidant", "note": "Oxidation in several steps.", "ωB97M-V": 38.3, "PBE0-D3(BJ)": 45.4, "r²SCAN-D4": 39.2, "LC-ωPBE-D3(BJ)": 68.6, "ωB97M-V in C-PCM": 36.0}], "agreement": {"margin": 4.0, "all methods": {"on_each_member's_sign": {"agree": 7, "disagree": 0}, "on_each_pair's_order": {"agree": 8, "disagree": 6, "too_close_to_tell": 7}}, "PBE0-D3(BJ) against ωB97M-V": {"on_each_member's_sign": {"agree": 7, "disagree": 0}, "on_each_pair's_order": {"agree": 15, "disagree": 0, "too_close_to_tell": 6}, "mean_difference": -0.143, "mean_absolute_difference_as_percent_of_the_mean_size": 10.7, "mean_absolute_difference_in_changes_between_members_as_percent_of_their_mean_size": 52.5}, "r²SCAN-D4 against ωB97M-V": {"on_each_member's_sign": {"agree": 7, "disagree": 0}, "on_each_pair's_order": {"agree": 12, "disagree": 2, "too_close_to_tell": 7}, "mean_difference": -9.5, "mean_absolute_difference_as_percent_of_the_mean_size": 17.5, "mean_absolute_difference_in_changes_between_members_as_percent_of_their_mean_size": 69.0}, "LC-ωPBE-D3(BJ) against ωB97M-V": {"on_each_member's_sign": {"agree": 7, "disagree": 0}, "on_each_pair's_order": {"agree": 11, "disagree": 3, "too_close_to_tell": 7}, "mean_difference": 16.3, "mean_absolute_difference_as_percent_of_the_mean_size": 28.6, "mean_absolute_difference_in_changes_between_members_as_percent_of_their_mean_size": 49.5}, "ωB97M-V in C-PCM against ωB97M-V": {"on_each_member's_sign": {"agree": 7, "disagree": 0}, "on_each_pair's_order": {"agree": 17, "disagree": 0, "too_close_to_tell": 4}, "mean_difference": -2.21, "mean_absolute_difference_as_percent_of_the_mean_size": 11.3, "mean_absolute_difference_in_changes_between_members_as_percent_of_their_mean_size": 51.4}}}, {"quantity": "the path's highest free energy above the separate reactants at 25 °C, in kJ/mol", "methods_and_checks": ["Each cluster is a free molecule, whose name gives the bond that breaks after a dash, or as atoms 1 and 2 of its SMILES, and one step's rate isn't a film's etch rate. The functionals' values are def2-TZVPD single points by PySCF 2.15.1, in SMD water unless another continuum is named, on B3LYP-D4's structures, which a learned potential proposed, and with B3LYP-D4's vibrations. Any CCSD(T) is Psi4 1.11's DLPNO, with MP2's correction to the basis limit and ωB97M-V's solvation. The separate reactants are the cluster alone, and the etchant with its waters, each at 1 mol/L but for water, which is pure. Every method's barrier is along the path whose top is the lowest found by ωB97M-V, though it may start from a minimum beside that path, and every method's highest free energy is on that same path, which needn't be the lowest by the other methods. These calculations missed their check against measurements. ωB97M-V's barriers are 13 kJ/mol (17%) off on average for molecules in water, and order 49 of 53 clearly different pairs rightly, but its differences are about as far off as the measured ones are large. Against films' etch rates it's 27 kJ/mol (30%) off for Si, Ge and their compounds, and 44 (54%) too low for metals' oxides. It orders only 24 of 35 clear pairs of films rightly, and wrongly makes nitride faster than silica in dilute HF, and Ge slower than Si in H₂O₂.", {"for": ["OH⁻"], "about": "Water's own path also runs in such a bath, so a barrier above water's doesn't mean that this etchant slows the step."}, {"for": ["H₂O₂, as an oxidant", "HO₂⁻, as an oxidant"], "about": "In our oxidations by peroxides, ωB97M-V is on average 14 kJ/mol (about 12% of the barrier) above CCSD(T) at 100 highest saddles whose O–O is over 1.7 Å, by up to 49, but on average level with it at 292 shorter ones. So a barrier with a long O–O is probably too high, and its choice between two mechanisms with unlike O–O lengths is unreliable."}, {"for": ["H₂O₂, as an oxidant", "HO₂⁻, as an oxidant"], "about": "The products' complex is the lowest oxidised form that was found, which may lie further steps beyond the last saddle."}], "members": [{"member": "water", "ωB97M-V": 69.4, "PBE0-D3(BJ)": 67.1, "r²SCAN-D4": 57.3, "LC-ωPBE-D3(BJ)": 85.5, "ωB97M-V in C-PCM": 74.6}, {"member": "OH⁻", "ωB97M-V": 42.3, "PBE0-D3(BJ)": 41.9, "r²SCAN-D4": 35.5, "LC-ωPBE-D3(BJ)": 51.0, "ωB97M-V in C-PCM": 28.3}, {"member": "HF", "ωB97M-V": 52.8, "PBE0-D3(BJ)": 54.7, "r²SCAN-D4": 44.7, "LC-ωPBE-D3(BJ)": 69.1, "ωB97M-V in C-PCM": 62.4}, {"member": "F⁻", "ωB97M-V": 47.3, "PBE0-D3(BJ)": 51.8, "r²SCAN-D4": 41.7, "LC-ωPBE-D3(BJ)": 66.8, "ωB97M-V in C-PCM": 36.2}, {"member": "HF₂⁻", "ωB97M-V": 51.2, "PBE0-D3(BJ)": 53.0, "r²SCAN-D4": 40.9, "LC-ωPBE-D3(BJ)": 63.0, "ωB97M-V in C-PCM": 41.8}, {"member": "H₂O₂, as an oxidant", "ωB97M-V": 84.4, "PBE0-D3(BJ)": 64.8, "r²SCAN-D4": 52.3, "LC-ωPBE-D3(BJ)": 99.9, "ωB97M-V in C-PCM": 83.3}, {"member": "HO₂⁻, as an oxidant", "ωB97M-V": 38.3, "PBE0-D3(BJ)": 40.0, "r²SCAN-D4": 32.6, "LC-ωPBE-D3(BJ)": 68.6, "ωB97M-V in C-PCM": 28.2}], "agreement": {"margin": 4.0, "all methods": {"on_each_member's_sign": {"agree": 7, "disagree": 0}, "on_each_pair's_order": {"agree": 13, "disagree": 2, "too_close_to_tell": 6}}, "PBE0-D3(BJ) against ωB97M-V": {"on_each_member's_sign": {"agree": 7, "disagree": 0}, "on_each_pair's_order": {"agree": 16, "disagree": 0, "too_close_to_tell": 5}, "mean_difference": -1.77, "mean_absolute_difference_as_percent_of_the_mean_size": 8.3, "mean_absolute_difference_in_changes_between_members_as_percent_of_their_mean_size": 41.9}, "r²SCAN-D4 against ωB97M-V": {"on_each_member's_sign": {"agree": 7, "disagree": 0}, "on_each_pair's_order": {"agree": 16, "disagree": 1, "too_close_to_tell": 4}, "mean_difference": -11.5, "mean_absolute_difference_as_percent_of_the_mean_size": 20.9, "mean_absolute_difference_in_changes_between_members_as_percent_of_their_mean_size": 48.4}, "LC-ωPBE-D3(BJ) against ωB97M-V": {"on_each_member's_sign": {"agree": 7, "disagree": 0}, "on_each_pair's_order": {"agree": 14, "disagree": 1, "too_close_to_tell": 6}, "mean_difference": 16.9, "mean_absolute_difference_as_percent_of_the_mean_size": 30.6, "mean_absolute_difference_in_changes_between_members_as_percent_of_their_mean_size": 40.9}, "ωB97M-V in C-PCM against ωB97M-V": {"on_each_member's_sign": {"agree": 7, "disagree": 0}, "on_each_pair's_order": {"agree": 18, "disagree": 0, "too_close_to_tell": 3}, "mean_difference": -4.41, "mean_absolute_difference_as_percent_of_the_mean_size": 15.7, "mean_absolute_difference_in_changes_between_members_as_percent_of_their_mean_size": 56.8}}}, {"quantity": "the free energy of the whole reaction with the neutral reagent, between separate molecules with no explicit water at 25 °C, in kJ/mol", "methods_and_checks": ["Each cluster is a free molecule, whose name gives the bond that breaks after a dash, or as atoms 1 and 2 of its SMILES, and one step's rate isn't a film's etch rate. The functionals' values are def2-TZVPD single points by PySCF 2.15.1, in SMD water unless another continuum is named, on B3LYP-D4's structures, which a learned potential proposed, and with B3LYP-D4's vibrations. Any CCSD(T) is Psi4 1.11's DLPNO, with MP2's correction to the basis limit and ωB97M-V's solvation. The separate reactants are the cluster alone, and the etchant with its waters, each at 1 mol/L but for water, which is pure.", "Against eight measured equilibria, ωB97M-V's net reactions are 28 kJ/mol (109%) too favourable for the four in which HF replaces a borate's OH, and 6 (47%) off on average for the rest.", {"for": ["HF"], "about": "Against the NBS tables (Wagman et al., J. Phys. Chem. Ref. Data 11, Suppl. 2, 1982), ωB97M-V in SMD hydrates a lone HF 14 kJ/mol (43%) too weakly, and a water 4 kJ/mol (16%) too strongly, which by itself makes the side with HF too high."}], "members": [{"member": "water", "ωB97M-V": -110.1, "PBE0-D3(BJ)": -94.5, "r²SCAN-D4": -108.8, "LC-ωPBE-D3(BJ)": -100.9, "CCSD(T)": -106.2, "ωB97M-V in C-PCM": -114.1}, {"member": "HF", "ωB97M-V": -146.1, "PBE0-D3(BJ)": -128.3, "r²SCAN-D4": -145.7, "LC-ωPBE-D3(BJ)": -135.7, "CCSD(T)": -141.7, "ωB97M-V in C-PCM": -146.4}, {"member": "H₂O₂, as an oxidant", "ωB97M-V": -470.1, "PBE0-D3(BJ)": -449.2, "r²SCAN-D4": -461.9, "LC-ωPBE-D3(BJ)": -463.4, "CCSD(T)": -476.9, "ωB97M-V in C-PCM": -467.3}], "agreement": {"margin": 4.0, "all methods": {"on_each_member's_sign": {"agree": 3, "disagree": 0}, "on_each_pair's_order": {"agree": 3, "disagree": 0}}, "PBE0-D3(BJ) against ωB97M-V": {"on_each_member's_sign": {"agree": 3, "disagree": 0}, "on_each_pair's_order": {"agree": 3, "disagree": 0}, "mean_difference": 18.1, "mean_absolute_difference_as_percent_of_the_mean_size": 7.5, "mean_absolute_difference_in_changes_between_members_as_percent_of_their_mean_size": 1.5}, "r²SCAN-D4 against ωB97M-V": {"on_each_member's_sign": {"agree": 3, "disagree": 0}, "on_each_pair's_order": {"agree": 3, "disagree": 0}, "mean_difference": 3.3, "mean_absolute_difference_as_percent_of_the_mean_size": 1.4, "mean_absolute_difference_in_changes_between_members_as_percent_of_their_mean_size": 2.2}, "LC-ωPBE-D3(BJ) against ωB97M-V": {"on_each_member's_sign": {"agree": 3, "disagree": 0}, "on_each_pair's_order": {"agree": 3, "disagree": 0}, "mean_difference": 8.77, "mean_absolute_difference_as_percent_of_the_mean_size": 3.6, "mean_absolute_difference_in_changes_between_members_as_percent_of_their_mean_size": 1.0}, "CCSD(T) against ωB97M-V": {"on_each_member's_sign": {"agree": 3, "disagree": 0}, "on_each_pair's_order": {"agree": 3, "disagree": 0}, "mean_difference": 0.5, "mean_absolute_difference_as_percent_of_the_mean_size": 2.1, "mean_absolute_difference_in_changes_between_members_as_percent_of_their_mean_size": 3.1}, "ωB97M-V in C-PCM against ωB97M-V": {"on_each_member's_sign": {"agree": 3, "disagree": 0}, "on_each_pair's_order": {"agree": 3, "disagree": 0}, "mean_difference": -0.5, "mean_absolute_difference_as_percent_of_the_mean_size": 1.0, "mean_absolute_difference_in_changes_between_members_as_percent_of_their_mean_size": 1.9}}}]}